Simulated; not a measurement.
{"formula": "Tl2HgSnCl4", "space_group": "C2/m", "property": "orbital make-up of the electronic states", "method": {"name": "r²SCAN+rVV10, with Löwdin's projections of the states", "program": "our DFT code", "known_error": "In our tests on 61 crystals, our DFT code and VASP agreed within 0.05 eV on a centre and 1 point on a share nine times in ten, but another choice of orbitals often changes a share by 10 to 60% of itself, and typically moves a centre by 0.1 eV, or by 0.3 for an early metal's d and 0.7 for a metal's p."}, "notes": ["Our DFT code projects the states on free atoms' orbitals, made orthogonal by Löwdin's method, and our own script averages over energy, so counts and shares are approximate.", "A shell's centre is the mean energy of the middle 80% of its filled states, over all its element's atoms, and its marks are the means around their 10% and 90% points. Its count includes its share of the bonds, so a formally empty shell has one too.", "Energies are from the valence-band top, and states are counted down to −17 eV. A shell may have gaps between its marks, so its centre is a mean and needn't be a level. Weight in a distant band can pull a mark far out, and the centre too.", "The shares of the highest filled and the lowest empty state are means over any states that are degenerate with them. Those within 0.3 eV can differ, since a flatter band nearby can outweigh that state.", "The rest of the states lies in shells that aren't named, such as most elements' outer s, or in no orbital, as between the atoms. Most metals' empty p shells aren't projected on, so their neighbours' counts and shares take in part of that weight.", "These states are calculated without spin–orbit coupling, which would split Hg 5d, Sn 5p and Tl 6p.", "The remaining notes are on the crystal's structure and ground state.", "Without spin–orbit coupling, the gap in r²SCAN+rVV10 of a halide of Tl or Pb is typically about 10% too narrow.", "With spin–orbit coupling a gap in r²SCAN+rVV10 is usually too narrow, so it needn't be nearer the real one than the gap without."], "structure": {"cell": {"a": 12.806, "b": 4.343, "c": 8.909, "beta": 110.51}, "sites": [["Tl", "4i", 0.3072, 0, 0.7966], ["Hg", "2a", 0, 0, 0], ["Sn", "2d", 0, 0.5, 0.5], ["Cl", "4i", 0.1252, 0, 0.4369], ["Cl", "4i", 0.3544, 0, 0.18]], "relaxed_in": "r²SCAN+rVV10", "starting_structure": "a calculated one from the Alexandria database"}, "values": {"filled_shells": {"Tl 6s": {"electrons_per_atom": 1.9, "centre_eV": -4.15, "lower_mark_eV": -6.0, "upper_mark_eV": -1.1}, "Tl 6p": {"electrons_per_atom": 0.9, "centre_eV": null, "lower_mark_eV": null, "upper_mark_eV": -1.4}, "Hg 5d": {"electrons_per_atom": 10.0, "centre_eV": -5.45, "lower_mark_eV": -5.8, "upper_mark_eV": -5.1}, "Sn 5s": {"electrons_per_atom": 1.9, "centre_eV": -4.96, "lower_mark_eV": -7.5, "upper_mark_eV": -0.6}, "Sn 5p": {"electrons_per_atom": 1.3, "centre_eV": null, "lower_mark_eV": null, "upper_mark_eV": -3.0}, "Cl 3p": {"electrons_per_atom": 5.4, "centre_eV": -2.93, "lower_mark_eV": -4.8, "upper_mark_eV": -1.4}}, "shares_within_0.3_eV_of_the_valence_band_top_percent": {"Cl 3p": 36, "Tl 6s": 24, "Sn 5s": 9, "Tl 6p": 5, "Sn 5p": 1, "the rest": 26}, "shares_within_0.3_eV_of_the_conduction_band_bottom_percent": {"Tl 6p": 52, "Sn 5p": 24, "Cl 3p": 5, "Tl 6s": 2, "the rest": 16}, "shares_of_the_highest_filled_state_percent": {"Cl 3p": 31, "Tl 6s": 27, "Sn 5s": 5, "Tl 6p": 4, "the rest": 33}, "shares_of_the_lowest_empty_state_percent": {"Tl 6p": 69, "Sn 5p": 8, "Cl 3p": 3, "Tl 6s": 2, "the rest": 18}}, "ground_state": {"method": "r²SCAN+rVV10", "program": "our DFT code", "energy_above_hull_meV_per_atom": 57, "magnetic_order": "none"}, "notes_on_the_results": {"notes": ["Part of Tl 6p lies far down, among the s bands, which pull its lower mark down to −15.2 eV, and can pull its centre too, which comes out at −4.73 eV, so neither is given as a value.", "Part of Sn 5p lies far down, among the s bands, which pull its lower mark down to −15.2 eV, and can pull its centre too, which comes out at −5.31 eV, so neither is given as a value."]}, "run_times": {"this_property": ["Our DFT code, r²SCAN+rVV10 single point with density of states (8 atoms, 108 k-points, 1,372-point k-mesh for the density of states): 54 s on 16 vCPUs (Intel Xeon)."]}}